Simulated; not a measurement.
{"formula": "Cs4PbMg3F12", "space_group": "R-3m", "property": "refractive index and optical absorption", "method": {"name": "r²SCAN with spin–orbit coupling, by independent particles, with the shift that would give HSE06's gap without the coupling, and without excitons, local fields or phonons", "program": "dft", "known_error": "In our tests it missed 15 measured gaps of compounds of Tl, Pb or Bi by 0.4 eV on average, mostly too low, and eight refractive indices were 4% too high."}, "notes": ["Each transition is smeared by 0.1 eV, which limits how well an onset is placed.", "In our tests on five halides of Tl or Pb, HSE06's gap with the coupling was 0.4 to 1.0 eV narrower than the measured one.", "The remaining notes are on the crystal's structure and ground state.", "Without spin–orbit coupling, the gap in r²SCAN of a halide of Tl or Pb is typically about 10% too narrow.", "With spin–orbit coupling a gap in r²SCAN is usually too narrow, so it needn't be nearer the real one than the gap without."], "values": {"refractive_index_at_long_wavelengths": 1.54, "electronic_permittivity": 2.37, "refractive_index_at_589_nm": 1.55, "birefringence_at_long_wavelengths": 0.002, "birefringence_at_589_nm": 0.002, "abbe_number": 59, "onset_of_direct_absorption_at_1_per_μm_eV": 6.31, "onset_above_band_gap_eV": 0.37, "onset_of_direct_absorption_at_10_per_μm_eV": 6.31, "direct_absorption_at_589_nm_per_μm": 0, "efficiency_of_an_ideal_solar_cell_0.5_μm_thick_by_direct_absorption_percent": 0.0}, "structure": {"cell": {"a": 6.347, "c": 30.641}, "sites": [["Cs", "6c", 0, 0, 0.1321], ["Cs", "6c", 0, 0, 0.282], ["Pb", "3a", 0, 0, 0], ["Mg", "3b", 0, 0, 0.5], ["Mg", "6c", 0, 0, 0.412], ["F", "18h", 0.1369, 0.8631, 0.4578], ["F", "18h", 0.1514, 0.8486, 0.6213]], "relaxed_in": "r²SCAN", "starting_structure": "a guess, made by putting other elements into another crystal's structure, and relaxing or resizing it with learned potentials"}, "ground_state": {"method": "r²SCAN", "program": "dft", "energy_above_hull_meV_per_atom": 0, "magnetic_order": "none"}, "notes_on_the_results": {"notes": ["Every transition is moved up by 0.88 eV, which without the coupling would make the least direct gap 7.15 eV, as in HSE06. The coupling narrows r²SCAN's least direct gap by 0.83 eV, to 5.44 eV, which the shift makes 6.31 eV. It narrows r²SCAN's band gap by 0.77 eV, and the same change turns the 6.72 eV in HSE06 into 5.95 eV.", "Up to 13 eV, the mean ε₂, smoothed by 0.1 eV, has peaks of 2.2 at 7.8 eV and 1.8 at 11.6 eV.", "Without the coupling, by the same functional and shift, absorption would reach 1 per μm at 7.15 eV, which is 0.43 eV above its band gap of 6.72 eV; the index at 589 nm would be 1.55; the Abbe number would be 64.7; a film's efficiency would be 0.0%."]}, "run_times": {"this_property": ["r²SCAN single point (20 atoms, 32 k-points): 12 s on 4 vCPUs (Intel Xeon).", "HSE06 single point with band energies (20 atoms, 25 k-points, bands at 5 k-points): 17 s on 16 vCPUs (AMD EPYC).", "r²SCAN+SOC single point with band energies (20 atoms, 32 k-points, with a search for the band edges over many further k-points): 8 s on 16 vCPUs (AMD EPYC).", "r²SCAN+SOC single point with independent-particle optics (20 atoms, 32 k-points, 2,048-point k-mesh for the optics, 316 bands): 18 min on 16 vCPUs (Intel Xeon).", "r²SCAN single point with independent-particle optics (20 atoms, 32 k-points, 2,048-point k-mesh for the optics, 158 bands): 2.0 min on 16 vCPUs (Intel Xeon).", "r²SCAN single point with independent-particle optics (20 atoms, 49 k-points, 158 bands, k·p interpolation between the k-points): 75 s on 4 vCPUs (Intel Xeon).", "Together these used 5.6 vCPU-hours."]}}